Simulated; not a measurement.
{"formula": "Sr6Ir2In", "space_group": "Immm", "property": "orbital make-up of the electronic states", "method": {"name": "r²SCAN, with Löwdin's projections of the states", "program": "our DFT code", "known_error": "In our tests on 61 crystals, our DFT code and VASP agreed within 0.05 eV on a centre and 1 point on a share nine times in ten, but another choice of orbitals often changes a share by 10 to 60% of itself, and typically moves a centre by 0.1 eV, or by 0.3 for an early metal's d and 0.7 for a metal's p."}, "notes": ["Our DFT code projects the states on free atoms' orbitals, made orthogonal by Löwdin's method, and our own script averages over energy, so counts and shares are approximate.", "A shell's centre is the mean energy of the middle 80% of its filled states, over all its element's atoms, and its marks are the means around their 10% and 90% points. Its count includes its share of the bonds, so a formally empty shell has one too.", "Energies are from the Fermi level, and states are counted down to −12 eV, or −17 for In 5s and In 5p. A shell may have gaps between its marks, so its centre is a mean and needn't be a level. Weight in a distant band can pull a mark far out, and the centre too.", "Densities of states are of both spins, and are converged to about 5%, except beside narrow peaks and in dips. Those at the Fermi level are averaged over about 0.1 eV, so beside a steep edge they take in its tail.", "The rest of the states lies in shells that aren't named, such as most elements' outer s, or in no orbital, as between the atoms. Most metals' empty p shells aren't projected on, so their neighbours' counts and shares take in part of that weight.", "The empty d shell of Sr is projected on for the shares, and not for the counts.", "The d shell of Sr is wide enough to take in part of the neighbours' states, so its weight at the Fermi level can be too high.", "These states are calculated without spin–orbit coupling, which would split In 5p and Ir 5d.", "The remaining notes are on the crystal's structure and ground state.", "r²SCAN can give a metal moments that are too large, or that the real one lacks, and can choose the wrong order."], "structure": {"cell": {"a": 10.417, "b": 10.357, "c": 11.369}, "sites": [["Sr", "8l", 0, 0.2914, 0.232], ["Sr", "8m", 0.1908, 0, 0.1751], ["Sr", "8n", 0.2903, 0.3166, 0], ["Ir", "4g", 0, 0.1239, 0], ["Ir", "4i", 0, 0, 0.3897], ["In", "2b", 0, 0.5, 0.5], ["In", "2d", 0.5, 0, 0.5]], "relaxed_in": "r²SCAN", "starting_structure": "a calculated one from the Alexandria database"}, "values": {"filled_shells": {"Ir 5d": {"electrons_per_atom": 8.7, "centre_eV": -1.86, "lower_mark_eV": -2.9, "upper_mark_eV": -0.6}, "In 5s": {"electrons_per_atom": 1.7, "centre_eV": -4.98, "lower_mark_eV": -5.5, "upper_mark_eV": -2.9}, "In 5p": {"electrons_per_atom": 3.4, "centre_eV": -0.84, "lower_mark_eV": -2.0, "upper_mark_eV": -0.2}}, "states_at_the_fermi_level_per_eV_per_atom": 0.39, "mean_states_per_eV_per_atom_in_ranges_from_the_fermi_level": {"−1.5 to 0 eV": 1.01, "−0.3 to 0 eV": 0.61, "0 to 0.3 eV": 0.42, "0 to 1.5 eV": 0.63}, "shares_at_the_fermi_level_percent": {"Sr 4d": 44, "Ir 5d": 20, "In 5p": 18, "In 5s": 1, "the rest": 17}, "states_at_the_fermi_level_per_eV_per_atom_of_its_element": {"Sr 4d": 0.26, "Ir 5d": 0.35, "In 5s": 0.026, "In 5p": 0.62}}, "ground_state": {"method": "r²SCAN", "program": "our DFT code", "energy_above_hull_meV_per_atom": 62, "magnetic_order": "ferromagnetic"}, "notes_on_the_results": {"notes": ["Within 1.5 eV of the Fermi level the density of states, per eV and atom and averaged over about 0.1 eV, is highest (1.71) at the lower end of that range. Within 1.5 eV of the Fermi level it is lowest (0.39) at the Fermi level.", "The remaining notes are on the crystal's structure and ground state.", "Spin–orbit coupling takes the ground state's density of states at the Fermi level from 0.39 to 0.51 per eV per atom."]}, "run_times": {"this_property": ["Our DFT code, r²SCAN single point with density of states, 2 runs (18 atoms, 5×5×5 k-mesh, 9×9×9 k-mesh for the density of states, spin-polarised): 5.5 to 6.3 min each on 16 vCPUs (Intel Xeon).", "Of these, the runs added for the analysis of the shells (methods run: r²SCAN) used 1.7 vCPU-hours.", "Of these, the runs added for the analysis of the Fermi level (methods run: r²SCAN) used 87 vCPU-minutes.", "A calculation may also rest on runs that weren't added for it."]}}